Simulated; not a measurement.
{"formula": "KMgBr2Cl", "space_group": "P2_1/m", "property": "spin–orbit splittings at the band edges", "method": {"name": "r²SCAN with spin–orbit coupling", "program": "dft", "known_error": "In our tests on 11 semiconductors with no atom heavier than tellurium, r²SCAN's split-off energies were typically 5% under the measured ones (in Carrier and Wei, arXiv:cond-mat/0403409), while its gaps are usually too narrow, and its spin splittings have had only one test against measurement (Sakano et al., arXiv:1205.3005)."}, "notes": ["The bands, and so the gap, were made self-consistent with spin–orbit coupling, with no atom moved.", "The crystal has an inversion, which with time reversal keeps every level twofold, so no band's spins are split.", "Coordinates of k are in the reciprocal axes of the conventional cell.", "The remaining notes are on the crystal's structure and ground state.", "The gap of a halide in r²SCAN+rVV10 is typically 25 to 35% too narrow, by our tests."], "structure": {"cell": {"a": 8.507, "b": 4.028, "c": 8.333, "beta": 100.3}, "sites": [["K", "2e", 0.1952, 0.25, 0.3536], ["Mg", "2e", 0.3454, 0.25, 0.8294], ["Br", "2e", 0.5988, 0.25, 0.3646], ["Br", "2e", 0.6687, 0.25, 0.9456], ["Cl", "2e", 0.0697, 0.25, 0.7209]], "relaxed_in": "r²SCAN+rVV10", "starting_structure": "a calculated one from the Alexandria database"}, "values": {"r²SCAN_gap_without_the_coupling_eV": 5.05, "r²SCAN_gap_with_the_coupling_eV": 5.01, "valence_top_at": "near k = (0.25, 0, 0.33)", "conduction_bottom_at": "Γ", "valence_spin_splitting_meV": 0, "valence_spin_splitting_coefficient_α_eV_Å": 0, "conduction_spin_splitting_meV": 0, "conduction_spin_splitting_coefficient_α_eV_Å": 0}, "ground_state": {"method": "r²SCAN+rVV10", "program": "dft", "energy_above_hull_meV_per_atom": 48, "magnetic_order": "none"}, "notes_on_the_results": {"notes": ["Without the coupling, neither edge is a threefold level that lies clear of the other bands, so no split-off energy is given."]}, "run_times": {"this_property": ["r²SCAN single point, 2 runs (10 atoms): 9 s (36 k-points) and 15 s (150 k-points) on 4 vCPUs (Intel Xeon).", "r²SCAN single point with band energies (10 atoms, 36 k-points, bands at 93 k-points): 3 s on 16 vCPUs (AMD EPYC).", "r²SCAN single point with band energies, 2 runs (10 atoms, 36 k-points): 8 s (bands at 15 k-points) and 9 s (bands at 16 k-points) on 4 vCPUs (Intel Xeon).", "r²SCAN+SOC single point with band energies (10 atoms, 36 k-points, with a search for the band edges over many further k-points): 8 s on 16 vCPUs (Intel Xeon).", "Together these used 5.7 vCPU-minutes."]}}